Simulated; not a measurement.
{"molecule": "CFClBrI", "what": "The cross section and rate for the ionisation of bromochlorofluoroiodomethane by electrons, with its polarisability, in the gas", "formula": "CBrClFI", "about": "Each species is calculated as one molecule in vacuum, in its lowest form found. Molecules are chosen to fill series, and some have never been made.", "method": {"structure": "The lowest form found of the neutral, a singlet, from starts that the learned potential OrbMol-v2 proposed. It was relaxed in ωB97X-D3(BJ), in PySCF.", "cross_section": "The binary-encounter-Bethe (BEB) model of Kim and Rudd (Phys. Rev. A 50, 3954), a formula with no fitted constant, on the binding and kinetic energies of Hartree–Fock orbitals from PySCF 2.15.1. Those are in def2-TZVP. The level with the largest share (92%) of the orbital that ωB97X-D3(BJ)'s ion lacks is moved to ωB97M-V's vertical ionisation energy, as is any that lies above that, and the others keep Hartree–Fock's energies, which are often too deep. The rates depend strongly on those levels, so they're rougher than the peak. It's the total over all the ions that a collision gives, but leaves out excitation followed by autoionisation. Orbitals of like energies are listed together. Atoms beyond Ne have that basis uncontracted, and SBKJC core potentials, after Huo and Kim (Chem. Phys. Lett. 319, 576). Ionisation from those cores is left out.", "on_G₀W₀'s_levels": "The same sum, on ωB97X-D3(BJ)'s orbitals in that basis, with their binding energies from PySCF's G₀W₀ (density-fitted, by analytic continuation), and with no level moved. Each estimates a band of the photoelectron spectrum, without spin–orbit coupling, though beyond about 20 eV a real band often breaks up into satellites. Levels that DFT puts deeper than 40 eV only keep DFT's energies, and are marked so. A level's make-up is Löwdin's, in the free atoms' orbitals.", "dipole_and_polarisability": "ωB97M-V without its VV10 term, in PySCF, with all electrons in x2c-TZVPPall and diffuse functions. The polarisability is the electronic part alone, from the dipole in small static fields."}, "checks_against_measurements": ["On 13 measured peak cross sections of main-group molecules (etchants, CO2 and halides of Si, Ga, Ge and Sn), BEB on Hartree–Fock's levels is off by a mean of 1.54 Å² (20.6%), and it misses the limits that were set beforehand (20% in values, 50% in their differences, and 85% of those with the right sign). Its mean signed error is -9.8%, and its largest is 3.71 Å². Its differences between related molecules are 38% off, and 10 of the 11 that are clearly not zero have the right sign. On those 13, BEB on G₀W₀'s levels is off by 22.7%, and misses the limits too. On 7 more (alcohols, oxides of nitrogen and C2H2), which are too few to judge, the two are off by 12.5% and 20.6%, or 16.1% and 19.5% with a rough value for SiMe4.", "The rates, and the cross sections away from the peak, aren't checked.", "On 240 measured photoelectron bands up to 20 eV, of 50 small closed-shell molecules with no metal (matched in order), G₀W₀ is off by a mean of 0.24 eV (1.6%) and at most 1.0 eV, which passes the limit of 3% that was set beforehand. On 58 measured first bands of closed shells, many with heavy atoms, G₀W₀ is off by a mean of 0.15 eV (1.3%) and at most 0.5 eV, which passes the limit of 3% that was set beforehand. Radicals' aren't checked.", "On 16 measured polarisabilities (of hydrides, halides, three metallocenes and OsO4), ωB97M-V is off by a mean of 0.31 Å³ (3.6%), which passes the limit of 6% that was set beforehand, as do its trends. It had no case like this one, so this counts as unchecked."], "vertical_ionisation_energy_eV": {"ωB97M-V": 9.89, "PBE0-D3(BJ)": 9.7, "r²SCAN-D4": 9.56, "B2GP-PLYP-D3(BJ)": 9.86, "CCSD(T)": 9.93}, "Hartree–Fock_orbitals_[binding_eV,kinetic_eV,electrons]": [[10.5, 15.8, 2, "moved to the ionisation energy"], [10.7, 15.4, 2], [12.0, 21.5, 4], [12.6, 25.3, 2], [13.7, 25.9, 2], [15.2, 32.0, 2], [15.5, 39.1, 2], [19.3, 43.1, 2], [20.4, 70.2, 4], [23.6, 52.8, 2], [26.2, 22.4, 2], [29.5, 16.7, 2], [32.5, 23.3, 2], [45.7, 99.1, 2], [312.8, 436.6, 2], [717.1, 1013.4, 2]], "BEB_cross_section_Å²": {"10 eV": 0.0214, "12 eV": 0.633, "15 eV": 2.55, "20 eV": 5.74, "30 eV": 9.95, "50 eV": 13.2, "70 eV": 13.8, "100 eV": 13.2, "200 eV": 10.3, "500 eV": 5.96, "1000 eV": 3.59}, "its_peak": {"eV": 69, "Å²": 13.8}, "BEB_rate_coefficient_for_Maxwellian_electrons_m³_per_s": {"kT = 2 eV": {"value": 3.9e-16, "with_the_methods'_highest_and_lowest_ionisation_energies": [3.9e-16, 4.4e-16]}, "kT = 3 eV": {"value": 3.2e-15, "with_the_methods'_highest_and_lowest_ionisation_energies": [3.2e-15, 3.5e-15]}, "kT = 5 eV": {"value": 2.1e-14, "with_the_methods'_highest_and_lowest_ionisation_energies": [2e-14, 2.1e-14]}, "kT = 10 eV": {"value": 1e-13, "with_the_methods'_highest_and_lowest_ionisation_energies": [1e-13, 1e-13]}}, "on_G₀W₀'s_levels": {"G₀W₀_levels_[binding_eV,kinetic_eV,electrons,make-up]": [[10.1, 16.6, 2, "75% I 5p, 21% Br 4p"], [10.4, 16.5, 2, "86% I 5p"], [11.4, 22.6, 4, "59% Br 4p"], [11.9, 26.6, 2, "39% Br 4p, 37% Cl 3p"], [12.8, 27.4, 2, "76% Cl 3p"], [14.0, 42.8, 2, "31% Cl 3p, 29% F 2p"], [14.3, 51.3, 2, "39% F 2p, 24% Cl 3p"], [17.6, 55.8, 4, "52% F 2p"], [18.0, 50.3, 2, "36% F 2p, 26% Cl 3p"], [21.1, 56.4, 2, "39% F 2p"], [22.9, 18.1, 2, "58% I 5s"], [25.5, 16.2, 2, "57% Br 4s, 21% Cl 3s"], [27.7, 24.5, 2, "46% Cl 3s, 20% C 2s"], [39.2, 98.0, 2, "76% F 2s"], [286.3, 436.0, 2, "100% C 1s", "DFT's"], [675.3, 1012.8, 2, "100% F 1s", "DFT's"]], "BEB_cross_section_Å²": {"12 eV": 0.771, "15 eV": 2.99, "20 eV": 6.46, "30 eV": 11.1, "50 eV": 14.6, "70 eV": 15.1, "100 eV": 14.5, "200 eV": 11.2, "500 eV": 6.49, "1000 eV": 3.91}, "its_peak": {"eV": 68, "Å²": 15.1}, "BEB_rate_coefficient_for_Maxwellian_electrons_m³_per_s": {"kT = 2 eV": 4.5e-16, "kT = 3 eV": 3.7e-15, "kT = 5 eV": 2.3e-14, "kT = 10 eV": 1.1e-13}, "agreement": "Its first level, at 10.14 eV, is within 1% of ωB97M-V's vertical ionisation energy without its spin–orbit shift. Its peak is 10% above that on Hartree–Fock's levels, and its rate at kT = 3 eV is 14% above theirs."}, "in_ωB97M-V": {"dipole_moment_D": 0.74, "mean_polarisability_Å³": 12.5}, "atoms_in_ωB97X-D3(BJ)_Å": "C 0.000 0.000 0.000; F -0.986 -0.041 -0.914; Cl -0.581 0.861 1.412; Br 1.501 0.925 -0.773; I 0.539 -1.996 0.505", "run_times": ["ωB97X-D3(BJ) relaxations of a neutral species, with its vibrations, and its single points in four functionals and with spin–orbit coupling, and its ions at that structure, its Hartree–Fock orbitals and its dipole in small fields, in PySCF (5 atoms): 442 s on 8 vCPUs (AMD EPYC).", "ωB97X-D3(BJ) single points of a neutral and its cation, with the neutral's Hartree–Fock orbitals and G0W0 levels, in PySCF (5 atoms): 99 s on 4 vCPUs (AMD EPYC)."]}